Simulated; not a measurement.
{"series": "Core levels after a step on bare Cu(111): MCl₃ dissociates at its bond to Cl", "what_changes": "the central atom M", "about": "These values are gathered from the members' own records, and the series may have further members that aren't given here. A pair of members is compared in the methods that have both. The methods disagree on it if two put it in opposite orders, each by more than any stated margin, and it's otherwise too close to tell if one is within that margin. Signs are counted likewise. A percentage is null where the mean size is within the margin. Agreement between methods doesn't show that they're right.", "quantities": [{"quantity": "Cl 2p3/2 binding energy from the Fermi level, in eV", "methods_and_checks": ["Plane-wave PAW DFT in VASP 6.6.1, as the difference of total energies with and without a core hole, corrected on a surface for the hole's periodic images. Each functional takes the same structure, which r²SCAN+rVV10 in our DFT code relaxed, mostly from a learned potential's proposal. Each element's binding energies are tied to one measured line, so the functionals' agreement on their size shows little, and it's their changes between members that test them. The runs have a frozen core, and on our test molecules r²SCAN's 2p shifts of Al, Si, P and S were on average 6 to 7% larger than all-electron PySCF's, by up to 0.6 eV, and some metals' were off by as large a share or more. A small shift whose initial- and final-state parts nearly cancel can be off by a larger one. A member with unlike atoms of an element gives the sort that its note names. Unless the quantity names an element, that atom can be of another element from one member to the next, as the one that binds comes first. Outside metals each face has its own zero, its vacuum level, so a change of binding energy between faces includes that of their potentials, and spectra wouldn't show it as it stands. Members can differ in their site and coverage, and their own records have the known errors."], "members": [{"member": "Al (monomer)", "note": "2p3/2 of Cl, bonded to 3 Cu of the surface; its sort is unchecked against measurements", "r²SCAN": 198.3, "RPBE": 198.37, "PBEsol": 198.38}, {"member": "B", "note": "2p3/2 of Cl, bonded to 3 Cu of the surface; its sort is unchecked against measurements", "r²SCAN": 198.36, "RPBE": 198.42, "PBEsol": 198.43}], "agreement": {"margin": 0.1, "all methods": {"on_each_member's_sign": {"agree": 2, "disagree": 0}, "on_each_pair's_order": {"agree": 0, "disagree": 0, "too_close_to_tell": 1}}, "RPBE against r²SCAN": {"on_each_member's_sign": {"agree": 2, "disagree": 0}, "on_each_pair's_order": {"agree": 0, "disagree": 0, "too_close_to_tell": 1}, "mean_difference": 0.065, "mean_absolute_difference_as_percent_of_the_mean_size": 0.0, "mean_absolute_difference_in_changes_between_members_as_percent_of_their_mean_size": null}, "PBEsol against r²SCAN": {"on_each_member's_sign": {"agree": 2, "disagree": 0}, "on_each_pair's_order": {"agree": 0, "disagree": 0, "too_close_to_tell": 1}, "mean_difference": 0.075, "mean_absolute_difference_as_percent_of_the_mean_size": 0.0, "mean_absolute_difference_in_changes_between_members_as_percent_of_their_mean_size": null}}}, {"quantity": "shift from the substrate's own line, of a surface atom that the species has changed, in eV", "methods_and_checks": ["Plane-wave PAW DFT in VASP 6.6.1, as the difference of total energies with and without a core hole, corrected on a surface for the hole's periodic images. Each functional takes the same structure, which r²SCAN+rVV10 in our DFT code relaxed, mostly from a learned potential's proposal. Each element's binding energies are tied to one measured line, so the functionals' agreement on their size shows little, and it's their changes between members that test them. The runs have a frozen core, and on our test molecules r²SCAN's 2p shifts of Al, Si, P and S were on average 6 to 7% larger than all-electron PySCF's, by up to 0.6 eV, and some metals' were off by as large a share or more. A small shift whose initial- and final-state parts nearly cancel can be off by a larger one. A member with unlike atoms of an element gives the sort that its note names. Unless the quantity names an element, that atom can be of another element from one member to the next, as the one that binds comes first. Outside metals each face has its own zero, its vacuum level, so a change of binding energy between faces includes that of their potentials, and spectra wouldn't show it as it stands. Members can differ in their site and coverage, and their own records have the known errors."], "members": [{"member": "Al (monomer)", "note": "2p3/2 of surface Cu bonded to 9 Cu, and to Cl of the species; its sort is unchecked against measurements", "r²SCAN": -0.25, "RPBE": -0.26, "PBEsol": -0.25}, {"member": "B", "note": "2p3/2 of surface Cu bonded to 9 Cu, and to B of the species; its sort is unchecked against measurements", "r²SCAN": 0.16, "RPBE": 0.14, "PBEsol": 0.14}], "agreement": {"margin": 0.1, "all methods": {"on_each_member's_sign": {"agree": 2, "disagree": 0}, "on_each_pair's_order": {"agree": 1, "disagree": 0}}, "RPBE against r²SCAN": {"on_each_member's_sign": {"agree": 2, "disagree": 0}, "on_each_pair's_order": {"agree": 1, "disagree": 0}, "mean_difference": -0.015, "mean_absolute_difference_as_percent_of_the_mean_size": 7.3, "mean_absolute_difference_in_changes_between_members_as_percent_of_their_mean_size": 2.4}, "PBEsol against r²SCAN": {"on_each_member's_sign": {"agree": 2, "disagree": 0}, "on_each_pair's_order": {"agree": 1, "disagree": 0}, "mean_difference": -0.01, "mean_absolute_difference_as_percent_of_the_mean_size": 4.9, "mean_absolute_difference_in_changes_between_members_as_percent_of_their_mean_size": 4.9}}}]}